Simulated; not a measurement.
{"material": "Fd-3m C(111) on Fm-3m NbN(100)", "what": "A dielectric film's permittivity, and the inverse capacitance of its ideal interface, calculated in r²SCAN+rVV10", "check_against_measurements": "The interface capacitance from this method failed its check against measurements, so it is only an ideal, abrupt interface's and shouldn't be taken for a real device's. On six measured capacitors it did worse than guessing, being about 60 m²/F too low for two of amorphous Al₂O₃, for which sapphire stood in, and from 7 too low to 9 too high for the others. The permittivities were far better than guessing, but also missed the bars that were set beforehand: the static one through a few crystals with soft modes, and the electronic one narrowly.", "cell": {"method": "Both lattices are from r²SCAN+rVV10 in VASP, and the electrode is strained to fit the film. This is the pair's smallest fit, whose faces needn't be those that would grow. The learned potential PET-MAD, with D3's dispersion, relaxed 32 placings and chose the endings and how the two lie. r²SCAN+rVV10 in our DFT code then relaxed the stack to 0.01 eV/Å, within any symmetry that it nearly had, and with the electrode's last 3 Å held where that potential left it. The DFT runs have no spin. It wasn't searched for unstable modes, and nothing tests whether the two would react.", "film": {"bulk_lattice_lengths_A": [3.559, 3.559, 3.559], "atoms": 115, "thickness_between_outer_atoms_A": 22.2, "plane_at_the_interface_before_relaxing": "5 C"}, "electrode": {"bulk_lattice_lengths_A": [4.404, 4.404, 4.404], "atoms": 30, "thickness_between_outer_atoms_A": 9.6, "plane_at_the_interface_before_relaxing": "3 Nb and 3 N", "strain_in_the_plane": "−1.0% and −4.8%"}, "shortest_distance_across": "2.26 Å, from the electrode's Nb to the film's C"}, "warnings": ["Hydrogen closes the film's outer face."], "with_frozen_ions": {"method": "r²SCAN+rVV10, with electrons and then holes drawn in by a charged sheet over the film. The ions are frozen.", "program": "our DFT code", "no_value": "The gate changed the filling of the film's own levels by more than our limit, which is 2% of the added carriers, with both electrons and holes. That says nothing of a real stack's leakage, since this functional's gaps are too narrow and the levels may belong to the film's cut faces."}, "bulk_crystal": {"method": "The dielectric response of the film's bulk crystal in r²SCAN+rVV10, along the film's normal, at 0 K and in a fixed cell", "program": "our DFT code", "known_error": "Against measurements, the electronic value was 5% too high on average (41 crystals). The static one was a median of 5% off (43), but up to 60% too high where a mode is soft, and over three times too high in rutile.", "pressure_at_this_lattice_GPa": -0.5, "static_permittivity": 5.79, "electronic_permittivity": 5.79}, "structure": {"about": "As relaxed above. The first 115 atoms are the film's.", "cell_in_the_plane_A": [[0.0, 4.359], [-6.291, -2.179]], "symbols": "C C C C C C C C C C C C C C C C C C C C C C H C C C C C C C C C C C C C C C C C C C C C C H C C C C C C C C C C C C C C C C C C C C C C H C C C C C C C C C C C C C C C C C C C C C C H C C C C C C C C C C C C C C C C C C C C C C H Nb N Nb N Nb N Nb N Nb N Nb N Nb N Nb N Nb N Nb N Nb N Nb N Nb N Nb N Nb N", "positions_A": "-4.90 -0.03 38.57; -3.64 0.70 38.08; -3.64 0.70 36.54; -4.90 1.42 36.02; -4.90 1.42 34.48; -4.90 -0.03 33.97; -4.90 -0.03 32.43; -3.64 0.70 31.92; -3.64 0.70 30.38; -4.90 1.42 29.86; -4.90 1.42 28.32; -4.90 -0.03 27.81; -4.90 -0.03 26.27; -3.64 0.70 25.76; -3.64 0.70 24.21; -4.90 1.42 23.70; -4.90 1.42 22.16; -4.90 -0.03 21.65; -4.90 -0.03 20.12; -3.64 0.70 19.60; -3.64 0.71 18.04; -4.89 1.47 17.57; -4.90 -0.03 39.68; -2.38 -0.03 38.57; -1.12 0.70 38.08; -1.12 0.70 36.54; -2.38 1.42 36.02; -2.38 1.42 34.48; -2.38 -0.03 33.97; -2.38 -0.03 32.43; -1.12 0.70 31.92; -1.12 0.70 30.38; -2.38 1.42 29.86; -2.38 1.42 28.32; -2.38 -0.03 27.81; -2.38 -0.03 26.27; -1.12 0.70 25.76; -1.12 0.70 24.21; -2.38 1.42 23.70; -2.38 1.42 22.16; -2.38 -0.03 21.64; -2.38 -0.03 20.10; -1.11 0.69 19.58; -1.11 0.68 18.01; -2.37 1.40 17.54; -2.38 -0.03 39.68; -3.64 2.15 38.57; -2.38 2.88 38.08; -2.38 2.88 36.54; -3.64 -0.76 36.02; -3.64 -0.76 34.48; -3.64 2.15 33.97; -3.64 2.15 32.43; -2.38 2.88 31.92; -2.38 2.88 30.38; -3.64 -0.76 29.86; -3.64 -0.76 28.32; -3.64 2.15 27.81; -3.64 2.15 26.27; -2.38 2.88 25.76; -2.38 2.88 24.21; -3.64 -0.76 23.70; -3.64 -0.76 22.16; -3.64 2.15 21.65; -3.64 2.15 20.11; -2.38 2.87 19.58; -2.38 2.86 18.01; -3.64 -0.75 17.52; -3.64 2.15 39.68; -6.15 -2.21 38.57; -4.90 -1.48 38.08; -4.90 -1.48 36.54; -6.15 -0.76 36.02; 0.14 1.42 34.48; 0.14 -0.03 33.97; 0.14 -0.03 32.43; -4.90 -1.48 31.92; -4.90 -1.48 30.38; 0.14 1.42 29.86; 0.14 1.42 28.32; 0.14 -0.03 27.81; 0.14 -0.03 26.27; -4.90 -1.48 25.76; -4.90 -1.48 24.22; -6.15 -0.76 23.70; -6.15 -0.76 22.16; 0.14 -0.03 21.65; -6.15 -2.21 20.11; -4.89 -1.47 19.61; -4.89 -1.46 18.07; -6.15 -0.75 17.52; -6.15 -2.21 39.68; -1.12 2.15 38.57; -6.15 0.70 38.08; -6.15 0.70 36.54; -1.12 3.60 36.02; -1.12 3.60 34.48; -1.12 2.15 33.97; -1.12 2.15 32.43; -6.15 0.70 31.92; -6.15 0.70 30.38; -1.12 3.60 29.86; -1.12 3.60 28.32; -1.12 2.15 27.81; -1.12 2.15 26.27; 0.14 2.88 25.76; 0.14 2.88 24.21; -1.12 3.60 23.70; -1.12 3.60 22.16; -1.12 2.15 21.64; -1.12 2.15 20.10; 0.14 2.88 19.60; -6.15 0.71 18.04; -1.13 3.58 17.54; -1.12 2.15 39.68; -2.76 0.47 6.31; -2.76 2.65 6.00; -2.76 2.65 8.24; -2.77 0.47 8.47; -2.76 0.47 10.87; -2.77 2.65 10.52; -2.77 2.63 12.88; -2.77 0.45 13.13; -2.82 0.47 15.53; -2.73 2.62 15.04; -0.66 2.65 6.31; -0.66 0.47 6.00; -0.67 0.47 8.24; -0.67 2.65 8.47; -0.68 2.65 10.87; -0.66 0.47 10.52; -0.67 0.46 12.88; -0.67 2.63 13.13; -0.63 2.65 15.53; -0.71 0.44 15.03; -4.86 2.65 6.31; -4.85 0.47 6.00; -4.86 0.47 8.24; -4.86 2.65 8.47; -4.86 2.64 10.87; -4.87 0.47 10.52; -4.87 0.47 12.85; -4.87 2.65 13.15; -4.87 2.67 15.64; -4.87 0.51 15.01"}, "run_times": ["structure search with the learned potential PET-MAD and D3 (145 atoms): 377 s on 16 vCPUs (Intel Xeon).", "r²SCAN+rVV10 relaxation of the stack in our DFT code (145 atoms): 315 s on 32 vCPUs (AMD EPYC).", "r²SCAN+rVV10 gating of the stack with frozen ions in our DFT code, 2 runs (145 atoms): 443 to 493 s each on 16 vCPUs (AMD EPYC).", "r²SCAN+rVV10 dielectric response of the bulk crystal in our DFT code (2 atoms): 11 s on 16 vCPUs (AMD EPYC)."]}